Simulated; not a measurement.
{"formula": "SrPd2O4", "space_group": "I4_1/a", "property": "relaxed structure and formation energy", "method": {"name": "r²SCAN", "program": "dft", "known_error": "On oxides and halides in our tests, it missed measured formation enthalpies by 0.07 eV per atom and volumes by 1% on average. Its competing phases and elements may have used any of our builds. Put on one zero, their energies agreed within 0.13 meV per atom in nine of ten, but about one magnetic run in fifty ended in another state."}, "notes": ["A learned potential took the relaxation's first steps, and DFT finished it. No distortion of lower symmetry was looked for, except any that an order of spins or orbitals brings, so the crystal may be unstable against one.", "The hull is built from a list of measured and predicted phases of these elements, in the same method. Most of those were relaxed by a learned potential and then loosely by DFT, which in a few left the potential's cell as it was.", "In our tests the cohesive energies of 22 transition metals missed by 0.4 eV per atom on average, and a compound carries its elements' errors in proportion.", "The states at the Fermi level are averaged over about 0.1 eV.", "The formation energy is relative to fcc Sr (ferromagnetic in r²SCAN, unlike the real metal; the moments lower that metal by about 8 meV per Sr atom), fcc Pd (ferromagnetic in r²SCAN, unlike the real metal; the moments lower that metal by about 10 meV per Pd atom) and O₂ molecules.", "Our list of phases has no other structure of this formula, so none was compared.", "Without a U, r²SCAN can turn an insulating oxide or halide with moments into a metal.", "r²SCAN can give a metal moments that are too large, or that the real one lacks, and can choose the wrong order."], "values": {"formation_energy_eV_per_atom": -1.31, "energy_above_hull_meV_per_atom": 48, "cohesive_energy_eV_per_atom": 4.36, "band_gap_eV": 0.0, "states_at_fermi_level_per_eV_per_atom": 0.34, "unenhanced_sommerfeld_coefficient_mJ_per_K2_per_mol_of_atoms": 0.8, "density_g_per_cm3": 6.52, "volume_Å3_per_atom": 13.25, "magnetic_order": "ferromagnetic", "kind_of_order_is_decided_in_this_method": true, "net_moment_μB_per_formula_unit": 2.0, "dimensions_of_bonding": 3, "is_polar": false, "nearest_neighbours_Å": {"Pd–O": 1.96, "Sr–O": 2.55}, "neighbours": {"Sr": "8 O (4 at 2.55 and 4 at 2.63 Å) [distorted SrO₈ triangular dodecahedron]", "Pd": "4 O (2 at 1.96 and 2 at 1.98 Å) and 2 Pd at 3.01 Å [PdO₄ square]", "O": "2 Pd at 1.96 and 1.98 Å (115° apart) and 2 Sr at 2.55 and 2.63 Å"}, "shortest_distances_of_other_pairs_Å": {"Sr–Pd": 3.6, "Sr–Sr": 3.95}, "lowest_mixture_of_other_formulas": [{"formula": "Sr2Pd3O8", "space_group": "C2/m", "share_of_atoms": 0.619, "formation_energy_eV_per_atom": -1.389, "structure_is_from": "Alexandria"}, {"formula": "SrPd3O4", "space_group": "Pm-3n", "share_of_atoms": 0.381, "formation_energy_eV_per_atom": -1.309, "structure_is_from": "the Materials Project"}], "energy_above_that_mixture_meV_per_atom": 48}, "structure": {"origin_choice": 2, "cell": {"a": 6.02, "c": 10.24}, "sites": [["Sr", "4a", 0, 0.25, 0.125], ["Pd", "8d", 0, 0, 0.5], ["O", "16f", 0.1475, 0.0293, 0.3286]], "relaxed_in": "r²SCAN", "before_relaxation": {"source": "a calculated one from the Alexandria database", "space_group": "I4_1/a", "origin_choice": 2, "cell": {"a": 6.092, "c": 10.395}, "sites": [["Sr", "4a", 0, 0.25, 0.125], ["Pd", "8d", 0, 0, 0.5], ["O", "16f", 0.1501, 0.0301, 0.3296]]}}, "notes_on_the_results": {"notes": ["Through its 8 O, Sr shares edges with 4 Sr and 4 Pd, and corners with 8 Pd. Through its 4 O, Pd shares edges with 2 Sr, and corners with 4 Sr and 4 Pd (Pd–O–Pd 115°).", "The relaxed crystal is itself among the listed phases, one built by analogy with a form of BaPd₂O₄."]}, "run_times": {"relaxation_and_ground_state": ["The learned potential PET-MAD, first guess at the structure, which DFT may not use (14 atoms): 15 s on 4 vCPUs (AMD EPYC).", "r²SCAN single point, 3 runs (14 atoms): from 7 s (144 k-points, light settings) to 12 s (144 k-points, spin-polarised, light settings) on 4 vCPUs (AMD EPYC), summing to 29 s.", "r²SCAN single point, 8 runs (spin-polarised): from 10 s (28 atoms, 72 k-points, light settings) to 42 s (28 atoms, 256 k-points) on 16 vCPUs (AMD EPYC), summing to 2.6 min.", "r²SCAN relaxation, 2 runs (spin-polarised): 15 s (14 atoms, 200 k-points, 5 steps) and 32 s (28 atoms, 100 k-points, 4 steps) on 16 vCPUs (AMD EPYC).", "r²SCAN single point with band energies, 2 runs (14 atoms, 8×8×8 k-mesh, spin-polarised): 13 s (bands at 9 k-points) and 25 s (bands at 168 k-points) on 16 vCPUs (AMD EPYC).", "Together these used 68 vCPU-minutes."]}}